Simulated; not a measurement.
{"formula": "SrRuO3", "space_group": "C222_1", "property": "band gap", "method": {"name": "HSE06, without phonons or spin–orbit coupling", "program": "dft", "known_error": "In our one test on a magnet of a 4d or 5d metal HSE06's gap was about 2 eV wider than the measured one, and in 44 magnetic insulators of 3d metals it missed by 0.7 eV on average."}, "notes": ["Coordinates of k are in the reciprocal axes of the conventional cell.", "The remaining notes are on the crystal's structure and ground state.", "Without a U, r²SCAN can turn an insulating oxide or halide with moments into a metal.", "r²SCAN can give a metal moments that are too large, or that the real one lacks, and can choose the wrong order."], "caution": "Some of these results are doubtful; see the notes after them.", "structure": {"cell": {"a": 5.597, "b": 9.635, "c": 9.388}, "sites": [["Sr", "4a", 0.0328, 0, 0], ["Sr", "4b", 0, 0.3454, 0.25], ["Ru", "8c", 0.0365, 0.3309, 0.8828], ["O", "4a", 0.5765, 0, 0], ["O", "4b", 0, 0.8308, 0.25], ["O", "8c", 0.1731, 0.2492, 0.4723], ["O", "8c", 0.2368, 0.4104, 0.7231]], "relaxed_in": "r²SCAN", "starting_structure": "a calculated one from the Open Quantum Materials Database"}, "values": {"band_gap_eV": 0.7, "gap_type": "indirect", "valence_top_at": "zone-boundary point k = (0.5, 0.5, 0)", "conduction_bottom_at": "Γ", "least_direct_gap_eV": 1.34, "least_direct_gap_at": "Γ"}, "measured": ["Measured on SrRuO3 (Pnma): band gap 0 eV (a metal, no gap)."], "ground_state": {"method": "r²SCAN", "program": "dft", "energy_above_hull_meV_per_atom": 27, "band_gap_eV": 0.0, "magnetic_order": "antiferromagnetic"}, "notes_on_the_results": {"notes": ["HSE06 can hold up moments and open a false gap in a compound of a 4d or 5d metal that is really a metal, as many ruthenates and molybdates are.", "The structure was relaxed as a metal's, since r²SCAN leaves it no gap.", "The remaining notes are on the crystal's structure and ground state.", "The crystal lies 27 meV per atom above another structure of this formula, one from the Materials Project in space group Pnma.", "The ground state leaves out spin–orbit coupling, which is strong on Ru, and can change or remove the moments, and with them the order and any gap."]}, "run_times": {"this_property": ["HSE06 single point with band energies (20 atoms, 75 k-points, bands at 7 k-points, spin-polarised): 2.6 min on 16 vCPUs (AMD EPYC).", "PBEsol+U single point, 6 runs (20 atoms, 16 k-points, spin-polarised): 10 to 16 s each on 4 vCPUs (AMD EPYC), summing to 77 s.", "PBEsol+U search for the lowest filling of the orbitals (20 atoms, 16 k-points, spin-polarised, light settings): 63 s on 4 vCPUs (AMD EPYC).", "HSE06 single point with band energies (20 atoms, 75 k-points, bands at 7 k-points, spin-polarised): 8.9 min on 16 vCPUs (AMD EPYC).", "Together these used 3.2 vCPU-hours."]}}